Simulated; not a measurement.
{"formula": "K2Cu2ZrTe4", "space_group": "C222", "property": "spin–orbit splittings at the band edges", "method": {"name": "r²SCAN with spin–orbit coupling", "program": "dft", "known_error": "In our tests on 11 semiconductors with no atom heavier than tellurium, r²SCAN's split-off energies were typically 5% under the measured ones (in Carrier and Wei, arXiv:cond-mat/0403409), while its gaps are usually too narrow, and its spin splittings have had only one test against measurement (Sakano et al., arXiv:1205.3005)."}, "notes": ["The bands, and so the gap, were made self-consistent with spin–orbit coupling, with no atom moved.", "Coordinates of k are in the reciprocal axes of the conventional cell.", "The remaining notes are on the crystal's structure and ground state.", "r²SCAN+rVV10 puts Cu's and Ag's filled d levels too high, so such a compound's gap is typically 0.6 to 1.1 eV too narrow, and can close."], "caution": "The crystal's structure or ground state is in some doubt; see the notes after the results.", "values": {"r²SCAN_gap_without_the_coupling_eV": 1.36, "r²SCAN_gap_with_the_coupling_eV": 1.35, "valence_top_at": "near k = (0.03, 0, 0.49)", "conduction_bottom_at": "zone-boundary point k = (0, 1, 0)", "valence_spin_splitting_meV": 10, "valence_spin_splitting_coefficient_α_eV_Å": 0.18, "conduction_spin_splitting_meV": 0, "conduction_spin_splitting_coefficient_α_eV_Å": 0.18}, "structure": {"cell": {"a": 6.124, "b": 14.365, "c": 6.12}, "sites": [["K", "4k", 0.25, 0.25, 0.2444], ["Cu", "2a", 0, 0, 0], ["Cu", "2c", 0.5, 0, 0.5], ["Zr", "2b", 0, 0.5, 0], ["Te", "8l", 0.2391, 0.1062, 0.7389]], "relaxed_in": "r²SCAN+rVV10", "starting_structure": "a calculated one, made by putting other elements into a structure from the Materials Project or the Crystallography Open Database and relaxing it with the learned potential PET-OMat"}, "ground_state": {"method": "r²SCAN+rVV10", "program": "dft", "energy_above_hull_meV_per_atom": 14, "magnetic_order": "none"}, "notes_on_the_results": {"notes": ["Without the coupling, neither edge is a threefold level that lies clear of the other bands, so no split-off energy is given.", "Spins at the valence edge: the band's two branches lie 10 meV apart. The edge lies 0.029 Å⁻¹ from the zone-boundary point k = (0, 0, 0.5), where time reversal makes them meet, and 1.4 meV higher than the band there. Near that point they part by 2αk, with a linear coefficient α of 0.18 eV Å along [1 0 0] and 0.10 across it. The spins point towards the point or away from it, in a radial pattern. Their component along any one axis makes up at most 62% of their squared length, with each direction of k weighted by its splitting squared. Rashba's pattern makes up 0% of the spins' squared length, with the same weights.", "Spins at the conduction edge: the band's two branches lie within 1 meV of each other. Near the zone-boundary point k = (0, 1, 0) they part by 2αk, with a linear coefficient α of 0.18 eV Å along [1 0 0], 0.08 along [0 0 1], and next to nothing at right angles to both. The spins turn the opposite way to k as k goes round the point, in Dresselhaus's pattern. Their component along any one axis makes up at most 82% of their squared length, with each direction of k weighted by its splitting squared. Rashba's pattern makes up 0% of the spins' squared length, with the same weights.", "The remaining notes are on the crystal's structure and ground state.", "The crystal lies 14 meV per atom above another structure of this formula, one from Alexandria in space group C2/m."]}, "run_times": {"this_property": ["r²SCAN single point, 2 runs (9 atoms): 8 s (36 k-points) and 30 s (144 k-points) on 4 vCPUs (Intel Xeon).", "r²SCAN single point with band energies, 3 runs (9 atoms, 36 k-points): from 19 s (bands at 16 k-points) to 39 s (bands at 64 k-points) on 4 vCPUs (Intel Xeon), summing to 78 s.", "r²SCAN+SOC single point with band energies (9 atoms, 36 k-points, with a search for the band edges over many further k-points): 74 s on 16 vCPUs (Intel Xeon).", "Together these used 27 vCPU-minutes."]}}